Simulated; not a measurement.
{"formula": "BaSnP", "space_group": "P4/nmm", "property": "electric field gradients and quadrupole couplings", "method": {"name": "r²SCAN+rVV10", "program": "dft", "known_error": "In our tests on 74 crystals, 83 quadrupole couplings of various elements lay typically 10% from the measured ones, and within 25% four times in five, though small ones can be far off."}, "notes": ["The gradients are for atoms at rest. Vzz is the tensor's principal value of largest size. A coupling is the size of eQVzz/h, for the isotope's tabulated quadrupole moment Q (Stone, IAEA, INDC(NDS)-0833, 2021).", "Spin–orbit coupling is left out, which can move the gradients at and beside Sn. In our tests it moved some heavy elements' by next to nothing, and Bi's in Bi₂Se₃ by over half."], "caution": "Some of these results are doubtful; see the notes after them.", "values": {"sites": {"Ba": {"Vzz_1e21_V_per_m2": 10.7, "asymmetry": 0.0, "Vzz_axis": "along c (along its bonds to P and Sn)", "isotope": "137Ba", "quadrupole_coupling_size_MHz": 61.2, "highest_NQR_line_MHz": 30.6}, "Sn": {"Vzz_1e21_V_per_m2": -24.6, "asymmetry": 0.0}, "P": {"Vzz_1e21_V_per_m2": 6.4, "asymmetry": 0.0}}}, "structure": {"origin_choice": 2, "cell": {"a": 4.591, "c": 9.147}, "sites": [["Ba", "2c", 0.25, 0.25, 0.1751], ["Sn", "2c", 0.25, 0.25, 0.5563], ["P", "2c", 0.25, 0.25, 0.8236]], "relaxed_in": "r²SCAN+rVV10", "starting_structure": "a calculated one, made by putting other elements into a structure from the Materials Project or the Crystallography Open Database and relaxing it with the learned potential PET-OMat"}, "ground_state": {"method": "r²SCAN+rVV10", "program": "dft", "energy_above_hull_meV_per_atom": 26, "magnetic_order": "none"}, "notes_on_the_results": {"notes": ["At Sn and P, a coarser mesh of k-points may change the gradient by up to a quarter, or by 0.04 × 10²¹ V/m² where it is small."]}, "run_times": {"this_property": ["r²SCAN+rVV10 single point with electric field gradients (6 atoms, 1,944 k-points): 10 s on 16 vCPUs (AMD EPYC).", "r²SCAN+rVV10 single point with electric field gradients (6 atoms, 968 k-points): 18 s on 4 vCPUs (AMD EPYC).", "Together these used 3.9 vCPU-minutes."]}}